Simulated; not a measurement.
{"formula": "MnFe2O4", "space_group": "Fd-3m", "property": "the elastic constants, and the bulk, shear and Young's moduli", "method": {"name": "small strains, starting from the crystal as relaxed in PBE+U (U = 3.9 eV on Mn and 3.5 eV on Fe)", "program": "our DFT code", "run_in": "PBE+U", "as_run": ["Our DFT code strained the relaxed crystal, in PBE+U."], "in_general": "The cell is strained slightly along each independent direction, its atoms are relaxed, and the elastic constants are read from the stresses, in the ground state's own method and magnetic order. The moduli are Hill's means for a dense polycrystal at 0 K. They say how a perfect crystal gives at first, and nothing of when it yields or breaks. Our DFT code, VASP or ABINIT gives the forces and stresses, and our own scripts fit the constants to them. Outside our DFT code they also relax the atoms, and they correct VASP's stress for its cutoff.", "caveats": ["It is calculated as a normal spinel, with all the Mn on the tetrahedral sites. Real samples are partly inverted."]}, "notes": ["Our DFT code strained the relaxed crystal, in PBE+U."], "structure": {"origin_choice": 2, "cell": {"a": 8.642}, "sites": [["Mn", "8a", 0.125, 0.125, 0.125], ["Fe", "16d", 0.5, 0.5, 0.5], ["O", "32e", 0.2615, 0.2615, 0.2615]], "relaxed_in": "PBE+U (U = 3.9 eV on Mn and 3.5 eV on Fe)", "starting_structure": "a measured one from the Crystallography Open Database"}, "values": {"bulk_modulus_in_GPa": 150, "shear_modulus_in_GPa": 58, "Young's_modulus_in_GPa": 154}, "notes_on_the_results": {"notes": ["Elastic constants in GPa (atoms relaxed under strains of about 1%): C₁₁ = 202, C₁₂ = 125, C₄₄ = 76.3.", "A polycrystal, by Hill's mean: bulk modulus 150 GPa, shear modulus 58.1 GPa, Young's modulus 154 GPa, Poisson's ratio 0.33."]}, "run_times": {"this_calculation": ["Our DFT code, PBE+U relaxation in a fixed cell for the elastic constants, 2 runs (14 atoms, 5×5×5 k-mesh, spin-polarised): 53 s (4 steps) and 58 s (5 steps) on 16 vCPUs (Intel Xeon).", "Our DFT code, PBE+U relaxation in a fixed cell for the elastic constants (14 atoms, 5×5×5 k-mesh, spin-polarised, 2 steps): 12 s on 4 vCPUs (Intel Xeon).", "Together these used 30 vCPU-minutes."]}}